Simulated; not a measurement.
{"formula": "CsBiCdTe3", "space_group": "Cmcm", "property": "effective masses", "method": {"name": "r²SCAN+rVV10 without spin–orbit coupling or phonons, as the bare bands' conductivity masses, averaged over each edge's carriers at 300 K", "program": "The DFT code and BoltzTraP2 26.3.1"}, "notes": ["A carrier's mass is the harmonic mean over directions.", "The distance to the next band is the least at one k-point, among the states within 0.1 eV of the edge.", "Spin–orbit coupling on its heavy atoms can change the masses markedly.", "Coordinates of k are in the reciprocal axes of the conventional cell.", "The remaining notes are on the crystal's structure and ground state.", "The ground state's two gaps alone don't show whether spin–orbit coupling has inverted the bands.", "Without spin–orbit coupling, the gap in r²SCAN+rVV10 of a compound of Pb, Bi or Po can be far wider than the real one, as it is in PbTe and Bi₂Te₃.", "With spin–orbit coupling a gap in r²SCAN+rVV10 is usually too narrow, unless the bands are inverted, so it needn't be nearer the real one than the gap without."], "caution": "Some of these results are doubtful; see the notes after them.", "structure": {"cell": {"a": 4.581, "b": 16.568, "c": 11.889}, "sites": [["Cs", "4c", 0, 0.2528, 0.25], ["Bi", "4a", 0, 0, 0], ["Cd", "4c", 0, 0.544, 0.25], ["Te", "4c", 0, 0.9379, 0.25], ["Te", "8f", 0, 0.3717, 0.5445]], "relaxed_in": "r²SCAN+rVV10", "starting_structure": "a calculated one, made by putting other elements into a structure from the Materials Project or the Crystallography Open Database and relaxing it with the learned potential PET-OMat"}, "values": {"electron_mass_mₑ": 0.16, "electron_masses_by_direction_mₑ": {"along c": 0.055, "along a": 1.2, "along b": 33}, "electron_density_of_states_mass_mₑ": 0.94, "effective_density_of_conduction_states_at_300_K_per_cm3": 2.3e+19, "conduction_bottom_at": "zone-boundary point k = (0, 1, 0)", "distance_to_the_next_conduction_band_eV": 0.66, "hole_mass_mₑ": 0.64, "hole_masses_by_direction_mₑ": {"along a": 0.35, "along b": 0.77, "along c": 1.8}, "hole_density_of_states_mass_mₑ": 1.1, "effective_density_of_valence_states_at_300_K_per_cm3": 2.8e+19, "valence_top_at": "near k = (0.22, 0, 0)", "distance_to_the_next_valence_band_eV": 0.05}, "ground_state": {"method": "r²SCAN+rVV10", "program": "dft", "energy_above_hull_meV_per_atom": 0, "magnetic_order": "none"}, "notes_on_the_results": {"on_the_method": {"known_error": "Spin–orbit coupling takes much of this crystal's gap, so these masses can be far off, which our tests don't cover."}}, "run_times": {"this_property": ["r²SCAN+rVV10 single point with band energies, 6 runs (12 atoms, 24 k-points): from 8 s (bands at 28 k-points) to 69 s (bands at 320 k-points) on 16 vCPUs, summing to 2.8 min.", "r²SCAN+rVV10 single point with band energies (12 atoms, 24 k-points, bands at 1 k-point): 18 s on 4 vCPUs (Intel Xeon).", "BoltzTraP2, band interpolation and Boltzmann transport (12 atoms, 7 bands, 657 irreducible k-points): 10 s on 4 vCPUs (Intel Xeon).", "Together these used 46 vCPU-minutes."]}}